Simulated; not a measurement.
{"formula": "In6GaSn5", "space_group": "Immm", "property": "Bader charges", "method": {"name": "r²SCAN, with Bader's analysis of the density", "program": "our DFT code", "known_error": "In our tests on over 100 crystals, our DFT code's and VASP's mean charges of an element differed by 0.01 e in the median, and by about 0.3 e at most, in perchlorates, where our DFT code's match a calculation with all the electrons."}, "notes": ["Sites are numbered by element in the order of the structure's list, and are given only where an element's atoms differ by 0.05 e or more.", "A Bader charge is not an oxidation state: in a salt it's usually smaller, and in an alloy it also counts how the atoms share the space.", "Our own script averages the atoms' charges, and gives any maximum of the density on a bond between two like atoms of a non-metal or metalloid to those atoms.", "Electrons between the atoms, as in an electride, count as an atom's unless the density has a maximum there.", "The values leave out spin–orbit coupling.", "The remaining notes are on the crystal's structure and ground state.", "r²SCAN puts grey tin, the reference for Sn, about 0.1 eV per atom too far below white tin, the metal (against the real difference in Mehl et al., arXiv:2010.07168). So a metal's formation energy can be about 0.1 eV too high for each Sn atom, as our fit to measured intermetallics also finds, with a wide scatter. That changes its energy above the hull only where elemental Sn is a competing phase."], "caution": "The crystal's structure or ground state is in some doubt; see the notes after the results.", "structure": {"cell": {"a": 4.418, "b": 8.6, "c": 16.888}, "sites": [["In", "4g", 0, 0.2178, 0], ["In", "8l", 0, 0.2942, 0.3503], ["Ga", "2b", 0, 0.5, 0.5], ["Sn", "2c", 0.5, 0.5, 0], ["Sn", "4i", 0, 0, 0.2349], ["Sn", "4j", 0.5, 0, 0.366]], "relaxed_in": "r²SCAN", "starting_structure": "a calculated one from the Alexandria database"}, "values": {"mean_charges_e": {"In": 0.16, "Ga": -0.2, "Sn": -0.15}, "charges_of_unlike_sites_e": {"Sn1": -0.13, "Sn2": -0.19, "Sn3": -0.11}, "mean_basin_volumes_Å3": {"In": 25.9, "Ga": 22.1, "Sn": 28.6}}, "ground_state": {"method": "r²SCAN", "program": "our DFT code", "energy_above_hull_meV_per_atom": 94, "magnetic_order": "none"}, "notes_on_the_results": {"notes": ["The remaining notes are on the crystal's structure and ground state.", "The crystal's relaxation moved far from the starting structure."]}, "run_times": {"this_property": ["Our DFT code, r²SCAN single point with Bader charges (12 atoms, 288 k-points): 11 s on 16 vCPUs (AMD EPYC)."]}}